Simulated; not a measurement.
{"formula": "MnPaBr6", "space_group": "R-3", "property": "refractive index and optical absorption", "method": {"name": "r²SCAN+U+rVV10 by independent particles, moved to HSE06's gap, without excitons, local fields, phonons or spin–orbit coupling", "program": "dft", "known_error": "We have no test on magnets, and in our tests on 54 other crystals with direct gaps over 1.2 eV, it missed the refractive index measured below the gap by 3% on average."}, "notes": ["Spin–orbit coupling, which is left out, splits a partly filled f shell, and may change the gap and this spectrum markedly.", "The onsets share the error of HSE06's gap. We have no test on such magnets, and in our tests on four magnetic dioxides of actinides HSE06 missed the measured gap by 0.3 eV on average.", "Coordinates of k are in the reciprocal axes of the conventional cell.", "The remaining notes are on the crystal's structure and ground state.", "Few compounds of Pa have been made, so a missing competing phase is likelier than usual.", "A partly filled 5f shell has several states in r²SCAN, and a calculation can end in one that is up to 0.1 eV per atom above the lowest, with another gap and another ranking of the magnetic orders.", "r²SCAN puts the filled 5f levels of protactinium too high and the empty ones too low, so the real gap may be much wider than r²SCAN's, as it was by 1.5 to 2 eV in our tests of three dioxides.", "With spin–orbit coupling a gap in r²SCAN+U+rVV10 is usually too narrow, so it needn't be nearer the real one than the gap without.", "r²SCAN+U+rVV10 can choose the wrong magnetic order, or give one to a crystal that really has none."], "caution": "The crystal's structure or ground state is in some doubt; see the notes after the results.", "structure": {"cell": {"a": 6.743, "c": 18.872}, "sites": [["Mn", "3a", 0, 0, 0], ["Pa", "3b", 0, 0, 0.5], ["Br", "18f", 0.0082, 0.3358, 0.7477]], "relaxed_in": "r²SCAN+U+rVV10 (U = 1.7 eV on Mn)", "starting_structure": "a calculated one from the Alexandria database"}, "values": {"refractive_index_at_long_wavelengths": 1.91, "electronic_permittivity": 3.64, "refractive_index_at_589_nm": 1.95, "birefringence_at_long_wavelengths": 0.006, "birefringence_at_589_nm": 0.007, "abbe_number": 32, "onset_of_direct_absorption_at_1_per_μm_eV": 4.6, "onset_above_band_gap_eV": 1.44, "onset_of_direct_absorption_at_10_per_μm_eV": 5.13, "direct_absorption_at_589_nm_per_μm": 0, "efficiency_of_an_ideal_solar_cell_0.5_μm_thick_by_direct_absorption_percent": 0.4}, "ground_state": {"method": "r²SCAN+U+rVV10", "program": "dft", "energy_above_hull_meV_per_atom": 36, "magnetic_order": "ferromagnetic"}, "notes_on_the_results": {"notes": ["Every transition is moved up by 2.06 eV, which makes the least direct gap 3.16 eV, as in HSE06. That is also its band gap.", "The transition across r²SCAN+U+rVV10's least direct gap, at the zone-boundary point k = (0, 0, 1.5), is forbidden or nearly so: its Kane energy 2|p|²/m is under 0.01 eV. No transition at that point up to 3.0 eV higher has a mean Kane energy of 1 eV.", "Direct absorption that is under 1 per μm, but can still matter in a thick piece, begins at the least direct gap of 3.16 eV.", "Some polarisation reaches 1 per μm at 4.45 eV, and at 4.77 eV all of them do, a spread of 0.32 eV. By axis, it is first reached at 4.45 eV across c and 4.77 eV along c. In between, the strongest absorption falls back to 1.1 per μm, at 4.55 eV.", "Up to 10 eV, the mean ε₂, smoothed by 0.1 eV, has peaks of 4.8 at 7.3 eV and 3.6 at 9.3 eV.", "Sunlight (AM1.5G) offers 1.2 mA/cm² above the band gap of 3.16 eV, of which a film 500 nm thick on a mirror, with no reflection at its front, absorbs 0.2. With only the radiative loss of a perfect absorber with that gap, a film's efficiency would be 0.4%. That is as uncertain as the absorption near the edge.", "The shift exceeds the gap that it corrects, so the strength of the absorption near the edge is uncertain. Where that absorption is strong, the index is uncertain too, even at long wavelengths. In a magnet one shift for all transitions is crude, and those within an ion's own shell, which colour many such crystals, are missing. With Pa, spin–orbit coupling could lower the edge by anything from almost nothing to about 1.2 eV, and no value from this spectrum is corrected for that. If p, d or f levels of Pa form a band edge, spin–orbit coupling mixes them, which can brighten a weak or forbidden transition, though not one that parity forbids, and can shrink the spread between polarisations. r²SCAN+U+rVV10 misplaces the f levels of Pa, so the transitions from or to them are unreliable.", "The remaining notes are on the crystal's structure and ground state.", "The ground state's moments on protactinium are the spins alone, without the orbital moments that spin–orbit coupling brings. The real moments on protactinium, and their order, may be quite different, or they may vanish."]}, "run_times": {"this_property": ["HSE06 single point with band energies, 2 runs (8 atoms, 3×3×3 k-mesh, bands at 3 k-points, spin-polarised): 2.2 to 2.5 min each on 16 vCPUs (Intel Xeon).", "PBEsol+U single point, 2 runs (8 atoms, 16 k-points, spin-polarised): 8 to 34 s each on 4 vCPUs (Intel Xeon).", "PBEsol+U search for the lowest filling of the orbitals (8 atoms, 16 k-points, spin-polarised, light settings): 43 s on 4 vCPUs (Intel Xeon).", "r²SCAN+U+rVV10 single point with independent-particle optics, 2 runs (8 atoms, 200 k-points, spin-polarised): 38 s (1 k-point for the optics, 31 empty bands) and 5.1 min (61 empty bands, k·p interpolation between the k-points) on 16 vCPUs (Intel Xeon).", "Together these used 2.9 vCPU-hours."]}}